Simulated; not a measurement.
{"formula": "Ti4Ni2O", "space_group": "Fd-3m", "property": "the elastic constants, and the bulk, shear and Young's moduli", "method": {"name": "small strains, starting from the crystal as relaxed in optB86b-vdW", "program": "VASP 6.6.1", "run_in": "optB86b-vdW", "as_run": ["VASP strained the relaxed crystal, in optB86b-vdW."], "in_general": "The cell is strained slightly along each independent direction, its atoms are relaxed, and the elastic constants are read from the stresses, in the ground state's own method and magnetic order. The moduli are Hill's means for a dense polycrystal at 0 K. They say how a perfect crystal gives at first, and nothing of when it yields or breaks. Our DFT code, VASP or ABINIT gives the forces and stresses, and our own scripts fit the constants to them. Outside our DFT code they also relax the atoms, and they correct VASP's stress for its cutoff."}, "notes": ["VASP strained the relaxed crystal, in optB86b-vdW."], "structure": {"origin_choice": 2, "cell": {"a": 11.241}, "sites": [["Ti", "16c", 0, 0, 0], ["Ti", "48f", 0.4423, 0.125, 0.125], ["Ni", "32e", 0.212, 0.212, 0.212], ["O", "16d", 0.5, 0.5, 0.5]], "relaxed_in": "optB86b-vdW", "starting_structure": "a measured one from the Crystallography Open Database"}, "values": {"bulk_modulus_in_GPa": 179, "shear_modulus_in_GPa": 68, "Young's_modulus_in_GPa": 181}, "notes_on_the_results": {"notes": ["Elastic constants in GPa (atoms relaxed under strains of about 2%): C₁₁ = 270, C₁₂ = 133, C₄₄ = 67.8.", "A polycrystal, by Hill's mean: bulk modulus 179 GPa, shear modulus 68.1 GPa, Young's modulus 181 GPa, Poisson's ratio 0.33."]}, "run_times": {"this_calculation": ["The learned potential PET-OMat, finite-difference Hessian to precondition DFT's relaxation, 4 runs (28 atoms): 10 to 11 s each on 4 vCPUs (AMD EPYC), summing to 42 s.", "VASP, optB86b-vdW relaxation in a fixed cell for the elastic constants, 3 runs (28 atoms, 8×8×8 k-mesh, spin-polarised): from 45 min (3 steps) to 4.8 h (5 steps) on 32 vCPUs (Intel Xeon), summing to 10 h.", "VASP, optB86b-vdW relaxation in a fixed cell for the elastic constants, unfinished (28 atoms, 8×8×8 k-mesh, spin-polarised): 5.0 h on 32 vCPUs (AMD EPYC).", "Together these used 491 vCPU-hours."]}}